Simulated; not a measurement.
{"formula": "IrCl6F2", "space_group": "P2_1/c", "property": "band gap", "method": {"name": "HSE06, without phonons or spin–orbit coupling", "program": "The DFT code (and the DFT code for the ground state's spin–orbit coupling)", "known_error": "In our one test on a magnet of a 4d or 5d metal HSE06's gap was about 2 eV wider than the measured one, and in 44 magnetic insulators of 3d metals it missed by 0.7 eV on average."}, "notes": ["Whether the gap is direct is judged in the zone of the magnetic cell, which is twice as large as the crystal's primitive cell and folds its bands.", "Spin–orbit coupling, which is left out, may change this gap.", "An atomic sphere holds only a third to three quarters of a 4d or 5d ion's spin.", "The remaining notes are on the crystal's structure and ground state.", "DFT overbinds the Cl₃⁻ ion. In our test of the free ion, Cl⁻ and Cl₂ bind by 1.07 eV in CCSD(T), but by 1.50 in r²SCAN and 1.29 in HSE06. So a crystal that holds it can seem more stable than it is, by about that difference for each ion. In our tests on three salts of Br₃⁻ and I₃⁻, which are measured from the solid halogens, r²SCAN and HSE06 differed by under 0.1 eV, against 0.6 to 0.7 for those of F₃⁻.", "The magnetic orders were compared without spin–orbit coupling, which is strong on Ir, and can change which is lowest.", "r²SCAN+rVV10 can choose the wrong magnetic order, or give one to a crystal that really has none."], "caution": "The crystal's structure or ground state is in some doubt; see the notes after the results.", "values": {"band_gap_eV": 1.67, "gap_type": "indirect", "least_direct_gap_eV": 1.72, "band_gap_with_spin_orbit_eV": null, "sizes_of_the_largest_moments_within_atomic_spheres_μB": {"Ir": 0.48}}, "structure": {"cell": {"a": 6.623, "b": 6.679, "c": 9.296, "beta": 109.33}, "sites": [["Ir", "2a", 0, 0, 0], ["Cl", "4e", 0.1828, 0.1992, 0.5231], ["Cl", "4e", 0.2972, 0.6833, 0.5032], ["Cl", "4e", 0.4263, 0.1813, 0.7473], ["F", "4e", 0.075, 0.5263, 0.7164]], "relaxed_in": "r²SCAN+rVV10", "starting_structure": "a calculated one from the Alexandria database"}, "ground_state": {"method": "r²SCAN+rVV10", "program": "The DFT code, and the DFT code for spin–orbit coupling, in r²SCAN's locally collinear form", "energy_above_hull_meV_per_atom": 54, "band_gap_eV": 0.4, "band_gap_with_spin_orbit_eV": 0.46, "magnetic_order": "antiferromagnetic", "kind_of_order_is_decided_in_this_method": false}, "notes_on_the_results": {"notes": ["HSE06 with spin–orbit coupling isn't set up here for magnets. The change that the coupling makes in r²SCAN+rVV10 would leave a gap of 1.74 eV, but what it does to this partly filled shell there needn't hold in HSE06.", "The remaining notes are on the crystal's structure and ground state.", "The magnetic order is undecided, since the lowest states are too close to rank with confidence.", "The gap depends on the order: in r²SCAN+rVV10 and on the same k-points, another state, with a net moment of 1.0 μB per formula unit, has a gap that is 0.09 eV narrower.", "Spin–orbit coupling takes the ground state's largest spin moment from 0.44 to 0.27 μB.", "The two runs' gaps are 0.48 eV with the coupling and 0.42 eV without it, and the gap that is given adds that change to the ground state's own. With the coupling, single spins ended up to 66° from their starting order and axis, so its changes include that.", "With spin–orbit coupling, Ir's spin density can point many ways within each atom, and r²SCAN has no unique form for that. The run with it takes the locally collinear form, which follows the spin's direction at each point. The gap and Ir's spin can depend strongly on that choice, and on the code. The projected form, which is the DFT code's default and takes only the spin along one axis, tends to give narrower gaps, and the multicollinear form wider ones. None is known to be the most accurate."]}, "run_times": {"this_property": ["HSE06 single point with band energies (36 atoms, 12 k-points, bands at 8 k-points, spin-polarised): 2.1 min on 32 vCPUs (Intel Xeon)."]}}